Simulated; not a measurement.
{"formula": "CoNbO4", "space_group": "C2/m", "property": "band gap", "method": {"name": "HSE06, without phonons or spin–orbit coupling, but for the values that name the coupling", "program": "dft", "known_error": "In our tests on eight compounds of Cr, Fe, Co or Ni without moments, HSE06's gap was always wider than the measured one, by 0.5 to 2.3 eV, about as much as it lay above plain r²SCAN's."}, "notes": ["If this gap lies between the filled and the empty d levels of Co, HSE06 may overstate it, since in pyrite it sets such levels over 1 eV farther apart than GW does (Zhang and Jiang, 2021, Front. Chem. 9, 747972).", "Coordinates of k are in the reciprocal axes of the conventional cell."], "structure": {"cell": {"a": 12.075, "b": 3.803, "c": 6.455, "beta": 107.85}, "sites": [["Co", "4i", 0.2052, 0, 0.3283], ["Nb", "4i", 0.1049, 0, 0.7365], ["O", "4i", 0.0569, 0, 0.3625], ["O", "4i", 0.1438, 0, 0.026], ["O", "4i", 0.2639, 0, 0.6396], ["O", "4i", 0.3587, 0, 0.3024]], "relaxed_in": "r²SCAN+U (U = 2.3 eV on Co)", "starting_structure": "a measured one from the Crystallography Open Database"}, "values": {"band_gap_eV": 3.37, "gap_type": "direct", "valence_top_at": "zone-boundary point k = (0, 0, 0.5)", "conduction_bottom_at": "zone-boundary point k = (0, 0, 0.5)", "least_direct_gap_eV": 3.37, "band_gap_with_spin_orbit_eV": 3.37}, "ground_state": {"method": "r²SCAN+U", "program": "dft", "energy_above_hull_meV_per_atom": 48, "band_gap_eV": 2.13, "magnetic_order": "none"}, "notes_on_the_results": {"notes": ["Spin–orbit coupling doesn't change the gap in r²SCAN on this structure, and so is taken not to change HSE06's."]}, "run_times": {"this_property": ["HSE06 single point with band energies (12 atoms, 72 k-points, bands at 3 k-points): 49 s on 16 vCPUs (Intel Xeon).", "r²SCAN single point, 2 runs (12 atoms): 13 s (72 k-points) and 37 s (270 k-points) on 4 vCPUs (Intel Xeon).", "r²SCAN single point with band energies (12 atoms, 72 k-points, bands at 142 k-points): 4 s on 16 vCPUs (AMD EPYC).", "r²SCAN single point with band energies, 2 runs (12 atoms, 72 k-points): 13 s (bands at 28 k-points) and 44 s (bands at 22 k-points) on 4 vCPUs (Intel Xeon).", "r²SCAN+SOC single point with band energies (12 atoms, 72 k-points, with a search for the band edges): 87 s on 16 vCPUs (AMD EPYC).", "Together these used 44 vCPU-minutes.", "Of these, the runs added for a hybrid functional used 13 vCPU-minutes.", "Of these, the runs added for a study of the band edges with spin–orbit coupling used 31 vCPU-minutes."]}}